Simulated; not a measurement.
{"formula": "Hg2GeO4", "space_group": "Fddd", "property": "doping limits", "method": {"name": "r²SCAN+rVV10 supercells of the charged native defects, at one k-point, corrected for their size, and set against HSE06's band edges", "program": "VASP 6.6.1, with our DFT code for the band edges and the permittivity, and pydefect 0.10.1 for the correction", "known_error": "Where two crystals' limits differed by 0.75 eV or more, the one with the lower value had reached the higher measured carrier density in 26 of 26 p-type pairs, mostly against three oxides, and 36 of 47 n-type ones, and in wide gaps the limits can be too hopeful by 0.7 eV or more."}, "notes": ["The limits are from vacancies of Hg, Ge and O; the vacancy of a whole GeO₄ ion; interstitial Hg, Ge and O; the antisites O on Hg, O on Ge, Hg on O, Ge on O, Ge on Hg and Hg on Ge. Net charges are in brackets, with any spin. With its electrons paired, each is taken at its usual charges, or, if it has none, at growing charges of both signs, up to one that is too great for it, and beyond 4 only as far as its ions' full charges lead. Unpaired electrons are tried where one of those states has a level for them. A listed state needn't be the defect's stable one anywhere in the gap, and at a high charge may include carriers that the host traps beside it. No molecular ion was calculated as an interstitial. The supercell has 56 atoms, and its images lie 10.2 Å apart. There, at one mean-value k-point, away from Γ, VASP relaxed 81 defect structures with PBEsol, and then, with r²SCAN+rVV10, each defect's best at each charge that it held. A relaxation stops, often at its first step in the second functional, once it is predicted to gain under 4 meV more in the first or 8 meV in the second, and that gain is counted. One that runs out of steps may have up to 50 meV left. The size correction (after Kumagai and Oba) uses a static permittivity of 8.8 to 14.6 by axis.", "A limit is the Fermi level at which the first of these native defects costs nothing, and says nothing of whether a dopant dissolves or is shallow.", "The remaining notes are on the crystal's structure and ground state.", "The gap in r²SCAN+rVV10 is typically 20 to 30% too narrow, by our tests."], "caution": "The crystal's structure or ground state is in some doubt; see the notes after the results.", "values": {"host_band_gap_eV": 2.29, "p_type_limit_above_valence_band_eV": 0.77, "n_type_limit_below_conduction_band_eV": -0.87, "growth_for_these_limits": "the one that needs the least gas"}, "structure": {"origin_choice": 2, "cell": {"a": 6.639, "b": 10.483, "c": 11.529}, "sites": [["Hg", "16f", 0.125, 0.4512, 0.125], ["Ge", "8a", 0.125, 0.125, 0.125], ["O", "32h", 0.0187, 0.268, 0.4584]], "relaxed_in": "r²SCAN+rVV10", "starting_structure": "a measured one from the Crystallography Open Database"}, "ground_state": {"method": "r²SCAN+rVV10", "program": "our DFT code", "energy_above_hull_meV_per_atom": 18, "magnetic_order": "none"}, "notes_on_the_results": {"notes": ["Aligned by the mean electrostatic potential, HSE06's valence-band top lies 0.64 eV below r²SCAN+rVV10's, and its conduction-band bottom 0.28 eV above r²SCAN+rVV10's, whose gap is 1.37 eV with the supercell's settings. These values leave out spin–orbit coupling, which hardly changes the ground state's gap. The chemical potentials are bounded by the crystal's competing phases, calculated in our DFT code with r²SCAN+rVV10 at 0 K, and by O₂ at 1000 K and 1 bar, with free energies from CODATA and the NIST-JANAF tables. Any lower form of its own formula is ignored. These energies put the crystal 18 meV per atom above its competing phases of other formulas, which is within the functional's error, so it is taken as level with them, which narrows the chemical potentials' range or fixes them.", "p-type limit: 0.77 eV, counted from the valence-band top into the gap. With the Fermi level there, Ge on Hg (2+) costs nothing. This is with chemical potentials, counted from the elements at 0 K, of −0.01 eV for Hg, −3.93 eV for Ge and −0.89 eV for O, in equilibrium with solid GeO₂ from the Materials Project, solid HgO from the Materials Project and solid Hg₆Ge₂O₇ (structure by analogy). By these energies the crystal can't form from O₂ at 1000 K and 1 bar (−1.10 eV for O), so the growth that needs the least of that gas is taken, whether or not it is the best. For p-type doping it is usually the worst. The limit depends on how stable solid Hg₆Ge₂O₇ really is, for which only a predicted structure was used.", "In that growth, with the Fermi level at the valence-band top, the formation energies, in the order in which the donors would pin it, are −1.54 eV for Ge on Hg (2+), −1.47 eV for the O vacancy (2+), −1.78 eV for the GeO₄ vacancy (4+), −0.62 eV for interstitial Hg (2+), −0.70 eV for the GeO₄ vacancy (3+, spin 1/2), −0.33 eV for Hg on O (2+), −0.06 eV for interstitial Ge (4+), 0.63 eV for interstitial Ge (3+, spin 1/2), 0.31 eV for the O vacancy (+, spin 1/2), 1.78 eV for Ge on O (3+, spin 1/2), 1.21 eV for interstitial Ge (2+), 1.81 eV for interstitial Hg (+, spin 1/2), 8.26 eV for O on Ge (4+), 6.27 eV for O on Ge (3+, spin 1/2), 5.26 eV for O on Ge (2+, spin 1), 5.33 eV for O on Hg (2+), 5.02 eV for O on Ge (+, spin 3/2) and 5.04 eV for O on Hg (+, spin 1/2). Where a defect costs more at a greater charge, by these energies it never takes that charge with the Fermi level in the gap. For a lower form of interstitial Ge (4+), Ge on O (2+) and Ge on O (4+) there is only a rough estimate from PBEsol, by which each would pin the Fermi level later. Ge on Hg (2+) has 5 O at 1.79 to 2.04 Å, where Hg had 2 O at 2.07 Å, and lies 0.7 Å off the site.", "n-type limit: −0.87 eV, counted from the conduction-band bottom into the gap, and so inside the band. Only with the Fermi level there would interstitial O (2−) cost nothing. This is in the same growth. The limit depends on how stable solid Hg₆Ge₂O₇ really is, for which only a predicted structure was used.", "In that growth, with the Fermi level at the conduction-band bottom, the formation energies, in the order in which the acceptors would pin it, are 1.75 eV for interstitial O (2−), 1.80 eV for the Hg vacancy (2−), 2.26 eV for Hg on Ge (2−), 5.33 eV for the Ge vacancy (4−), 5.20 eV for the Ge vacancy (3−, spin 1/2), 7.62 eV for O on Ge (4−), 4.19 eV for O on Hg (2−), 6.61 eV for O on Ge (3−, spin 1/2), 2.25 eV for interstitial O (−, spin 1/2), 5.09 eV for Hg on O (2−), 5.54 eV for O on Ge (2−), 2.88 eV for Hg on Ge (−, spin 1/2), 3.41 eV for the Hg vacancy (−, spin 1/2), 3.74 eV for O on Hg (−, spin 1/2), 7.63 eV for Ge on O (2−), 4.95 eV for Hg on O (−, spin 1/2), 5.40 eV for O on Ge (−, spin 1/2) and 7.61 eV for Ge on O (−, spin 1/2). Where a defect costs more at a greater charge, by these energies it never takes that charge with the Fermi level in the gap. For a lower form of Hg on O (2−) and Hg on O (4−) there is only a rough estimate from PBEsol, by which each would pin the Fermi level later. Interstitial O (2−) has 2 Ge at 1.90 to 2.01 Å and 1 Hg at 2.38 Å, and 3 O atoms have moved 0.7 to 0.8 Å away from it.", "O on Hg (4+), O on Hg (3+), Hg on O (4+), Hg on O (3+) and Ge on O (6+) are left out, since each doesn't hold that charge here, and takes electrons from the valence band or from distant atoms. O on Hg (4−), O on Hg (3−), O on Ge (6−), O on Ge (5−), Ge on O (4−) and Ge on O (3−) are left out, since each doesn't hold that charge here, and gives electrons to the conduction band or to distant atoms. Whether a defect holds a charge was tested only in PBEsol or r²SCAN, so a state that is left out might be held with the Fermi level between r²SCAN's band edge and HSE06's. The n-type limit lies beyond r²SCAN's own band edge, so such a state could pin the Fermi level sooner. A hole or an electron in a wide orbital that is made of a band's own states is taken to move with that band's edge from r²SCAN to HSE06. The formation energies above include that change, which is 0.28 eV for interstitial Hg (+, spin 1/2), 1.27 eV for O on Hg (2+), 0.64 eV for O on Hg (+, spin 1/2), 0.64 eV for O on Ge (2+, spin 1), 3.82 eV for O on Ge (4+), 1.91 eV for O on Ge (3+, spin 1/2) and 0.64 eV for the Hg vacancy (−, spin 1/2). Far inside a band, a charge state that wasn't calculated can form first. So may one that the defect doesn't hold at the band's edge. Such a limit can therefore be too hopeful, by up to about 1 eV.", "The remaining notes are on the crystal's structure and ground state.", "Learned potentials relaxed some other structures of this formula and put them higher, and DFT didn't calculate them, so one may still be lower."]}, "run_times": {"this_property": ["Our DFT code, r²SCAN single point, 2 runs (14 atoms): 8 s (45 k-points) and 15 s (6×6×6 k-mesh) on 4 vCPUs (AMD EPYC).", "Our DFT code, r²SCAN single point with band energies, 3 runs (14 atoms): from 8 s (45 k-points, bands at 12 k-points) to 14 s (45 k-points, bands at 58 k-points) on 4 vCPUs (AMD EPYC), summing to 33 s.", "Our DFT code, HSE06 single point with band energies (14 atoms, 105 k-points, bands at 3 k-points): 2.0 min on 16 vCPUs (AMD EPYC).", "Our DFT code, r²SCAN DFPT Γ-point phonons, permittivity and Born charges with their ground state (14 atoms, 5×5×5 k-mesh, further k-points of its own for the field's response): 86 s on 16 vCPUs (AMD EPYC).", "pydefect, finite-size charge corrections, 120 runs: 1 to 3 s each on 4 vCPUs, summing to 3.9 min.", "Its runs, timed or not, include those on the perfect crystal, and any on an element, but not those behind its hull of competing phases."]}}